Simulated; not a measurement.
{"formula": "EuOs4Sb12", "space_group": "Im-3", "property": "relaxed structure and ground state", "method": {"name": "PBE0", "program": "our DFT code", "in_general": "The crystal is relaxed with density functional theory in our DFT code, a plane-wave PAW code, using PBE0, a hybrid functional with a quarter of exact exchange, with spin. DFT starts from a learned potential's guess (PET-MAD or PET-OMat) where that lies near the starting structure, and from the starting structure too where the guess goes far. A few collinear magnetic orders are tried wherever a moment survives, and the relaxation keeps the starting symmetry unless such an order lowers it. All this is at 0 K, for perfectly ordered crystals, without zero-point energy, spin–orbit coupling, a Hubbard U or long-range dispersion forces. Here r²SCAN relaxes each crystal first and searches its magnetic orders. PBE0 then relaxes it again on a coarser k-mesh, and its energy is corrected to the usual mesh by the change that r²SCAN shows between the two. In HSE06, where we tested it, that leaves an error of about 2 meV per atom in an insulator, and up to 20 in a metal. Where both functionals give a crystal no moments and a gap of over 0.15 eV, and r²SCAN shows that the coarser mesh displaces its structure, that is corrected in the same way.", "caveats": ["With divalent europium a hybrid's gap can depend on the code. In HSE06, on the same structures of 18 such crystals, VASP's gap was 6 to about 75% narrower than that of our DFT code, with a median of 13%. The difference was mostly about 0.2 eV, so it matters most in narrow gaps. Our DFT code is probably nearer to HSE06's own result, since its all-electron and PAW gaps agreed within 3% in three such crystals, though no independent code has confirmed that."]}, "notes": ["Eu's 4f electrons are in the valence. Functionals often place such levels poorly, and we haven't tested PBE0 on them."], "caution": "Some of these results are doubtful; see the notes after them.", "values": {"volume_Å3_per_atom": 23.74, "density_g_per_cm3": 9.77, "formation_energy_eV_per_atom": -0.265, "band_gap_eV": 0.82, "magnetic_order": "antiferromagnetic", "net_spin_moment_μB_per_formula_unit": 0.0, "largest_atomic_spin_moment_μB": 6.97}, "structure": {"cell": {"a": 9.31}, "sites": [["Eu", "2a", 0, 0, 0], ["Os", "8c", 0.25, 0.25, 0.25], ["Sb", "24g", 0, 0.1576, 0.3436]], "relaxed_in": "PBE0", "starting_structure": "a calculated one from the Materials Project", "before_relaxation": {"space_group": "Im-3", "cell": {"a": 9.659}, "sites": [["Eu", "2a", 0, 0, 0], ["Os", "8c", 0.25, 0.25, 0.25], ["Sb", "24g", 0, 0.1569, 0.3396]]}}, "notes_on_the_results": {"notes": ["Relaxed EuOs₄Sb₁₂: space group Im-3, 17 atoms in the primitive cell, 23.74 Å³ per atom, 9.77 g/cm³", "Neighbours: Eu has 12 Sb at 3.52 Å. Os has 6 Sb at 2.63 Å [octahedron, angles 84 to 96°]. Sb has 2 Os at 2.63 Å (125° apart), 2 Sb at 2.91 and 2.93 Å and 1 Eu at 3.52 Å [4 more Sb at 3.50 Å].", "Formation energy: −0.265 eV per atom, from distorted bcc Eu (space group Cmme, antiferromagnetic in the lowest state that our search found in PBE0), hcp Os (space group P6_3/mmc) and rhombohedral Sb (space group R-3m).", "Magnetism: undecided, since PBE0 can't rank its best parallel and opposed orders. The results here are for the one that is antiferromagnetic, with no net moment. Spins are opposed in all of the Eu–Eu pairs at 8.06 Å and in none at 9.31 Å. The spins form alternating (100) layers, 4.7 Å apart. The moments within atomic spheres, whose radii are about 0.4 of each atom's shortest bond and so grow with it, are Eu ±6.97 μB. With these spins parallel, the net moment is 7.00 μB per formula unit, which counts the spin outside the spheres too. r²SCAN searched the magnetic orders from three collinear starts, and its best with opposed spins was then relaxed in PBE0, as were parallel spins. In PBE0 it lies 0.7 meV per Eu below them, which is too little to rank them. The order that can't be ranked against this one has a net moment. In r²SCAN itself, the best order with opposed spins lies 21 meV per Eu above parallel spins.", "PBE0 began from r²SCAN's result, and ran on a coarser k-mesh. r²SCAN makes this crystal a metal, unlike PBE0, so it can't correct the energy for that mesh, which may leave it off by a few meV per atom.", "r²SCAN had relaxed the crystal to 24.21 Å³ per atom.", "Band gap (PBE0): 0.82 eV on the run's own k-mesh. The search for edges between its points didn't find this state of the orbitals again, so the gap may be smaller."], "on_the_method": {"caveats": ["The search for edges between its points didn't find this state of the orbitals again, so the gap may be smaller."]}}, "run_times": {"this_calculation": ["Our DFT code, r²SCAN single point, 5 runs (spin-polarised): from 12 s (17 atoms, 2×2×2 k-mesh) to 36 s (34 atoms, 4 k-points) on 4 vCPUs (Intel Xeon), summing to 1.8 min.", "Our DFT code, r²SCAN single point, 9 runs (spin-polarised): from 9 s (17 atoms, 5×5×5 k-mesh, light settings) to 52 s (34 atoms, 64 k-points, light settings) on 16 vCPUs, summing to 3.6 min.", "Our DFT code, r²SCAN relaxation, 2 runs (spin-polarised): 24 s (17 atoms, 5×5×5 k-mesh, 5 steps) and 52 s (34 atoms, 54 k-points, 3 steps) on 16 vCPUs.", "Our DFT code, PBE0 single point, 2 runs (17 atoms, 2×2×2 k-mesh, spin-polarised): 91 s to 3.0 min each on 16 vCPUs.", "Our DFT code, PBE0 single point, 4 runs (34 atoms, spin-polarised): from 3.0 min (4 k-points) to 6.3 min (2×2×2 k-mesh) on 32 vCPUs (AMD EPYC), summing to 17 min.", "Our DFT code, PBEsol+U single point, 8 runs (spin-polarised): from 7 s (17 atoms, 2×2×2 k-mesh) to 30 s (34 atoms, 4 k-points) on 4 vCPUs (Intel Xeon), summing to 2.1 min.", "Our DFT code, PBEsol+U search for the lowest filling of the orbitals, 4 runs (spin-polarised, light settings): from 14 s (17 atoms, 2×2×2 k-mesh) to 86 s (34 atoms, 4 k-points) on 4 vCPUs (Intel Xeon), summing to 4.0 min.", "Our DFT code, PBE0 single point, 2 runs (34 atoms, 4 k-points, spin-polarised): 23 to 35 s each on 32 vCPUs.", "Our DFT code, PBE0 relaxation (17 atoms, 2×2×2 k-mesh, spin-polarised, 5 steps): 3.6 min on 16 vCPUs (AMD EPYC).", "Our DFT code, PBE0 relaxation, 2 runs (34 atoms, 4 k-points, spin-polarised): 31 s (2 steps) and 51 s (4 steps) on 32 vCPUs (AMD EPYC).", "Our DFT code, r²SCAN single point with band energies (34 atoms, 108 k-points, bands at 32 k-points, spin-polarised): 65 s on 16 vCPUs (AMD EPYC).", "Together these used 14 vCPU-hours."]}}